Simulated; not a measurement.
{"formula": "H", "space_group": "P6_3/mmc", "property": "band gap", "method": {"name": "HSE06, without phonons or spin–orbit coupling, but for the values that name the coupling", "program": "dft", "known_error": "In our tests on crystals of molecules or rare-gas atoms, HSE06's gap was 2 to 4.6 eV narrower than our G₀W₀'s and 3.8 narrower than one measured band gap, though 0.3 above one edge of absorption."}, "notes": ["HSE06's band edges were sought on its k-mesh, at points where the ground state's bands lie at or near their edges, and where its own levels pointed to a narrower gap. So a place that symmetry doesn't fix is usually taken from those bands, and is only rough.", "Coordinates of k are in the reciprocal axes of the conventional cell."], "values": {"band_gap_eV": 10.21, "gap_type": "indirect", "valence_top_at": "near k = (0.22, 0.17, 0)", "conduction_bottom_at": "Γ", "least_direct_gap_eV": 10.36, "least_direct_gap_at": "Γ", "band_gap_with_spin_orbit_eV": 10.21}, "measured": ["Measured on H2 (solid, P63/mmc): band gap 15.0 eV (solid molecular hydrogen).", "Measured on H2 (solid, P63/mmc): optical gap 11.1 eV (solid hydrogen, absorption edge, approximate)."], "structure": {"cell": {"a": 3.393, "c": 5.283}, "sites": [["H", "4f", "1/3", "2/3", 0.1797]], "relaxed_in": "r²SCAN+rVV10", "starting_structure": "a calculated one from the Materials Project"}, "ground_state": {"method": "r²SCAN+rVV10", "program": "dft", "energy_above_hull_meV_per_atom": 0, "band_gap_eV": 9.28, "magnetic_order": "none"}, "notes_on_the_results": {"notes": ["Spin–orbit coupling doesn't change the gap in r²SCAN on this structure, and so is taken not to change HSE06's."]}, "run_times": {"this_property": ["HSE06 single point with band energies (4 atoms, 144 k-points, bands at 2 k-points): 5 s on 16 vCPUs (AMD EPYC).", "r²SCAN single point, 2 runs (4 atoms): 5 s (245 k-points) and 6 s (847 k-points) on 4 vCPUs (Intel Xeon).", "r²SCAN single point with band energies, 2 runs (4 atoms, 245 k-points): 5 s (bands at 27 k-points) and 6 s (bands at 96 k-points) on 4 vCPUs (Intel Xeon).", "r²SCAN+SOC single point with band energies (4 atoms, 245 k-points, with a search for the band edges over many further k-points): 7 s on 4 vCPUs (Intel Xeon).", "Together these used 3.3 vCPU-minutes.", "Of these, the runs added for a study of the band edges with spin–orbit coupling (methods run: r²SCAN, r²SCAN+SOC) used 1.9 vCPU-minutes.", "A calculation may also rest on runs that weren't added for it."]}}